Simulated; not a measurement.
{"formula": "AgSbS2", "space_group": "C2/c", "property": "point defect", "of": {"defect": "Te on Sb's site"}, "method": {"name": "DD-RSH-CAM supercell at one k-point, with the atoms held where r²SCAN left them after a search in PBEsol, and corrected for its size", "program": "VASP 6.6.1, with our DFT code for the band gap and the permittivities, and pydefect 0.10.1 for the correction", "known_error": "Seventeen donors' levels were 0.19 eV from measured ones on average, but the six deeper than 0.1 eV were 0.4 off and the worst 1.7."}, "notes": ["Charges from +1 to −1 were calculated, in a supercell of 80 atoms whose images lie 12.8 Å apart. There, at one mean-value k-point, away from Γ, VASP relaxed ten defect structures with PBEsol, and then, with r²SCAN, the best at each charge that the defect held. A relaxation stops, often at its first step in the second functional, once it is predicted to gain under 4 meV more in the first or 8 meV in the second, and that gain is counted. One that runs out of steps may have up to 50 meV left. The size correction (after Kumagai and Oba) uses a static permittivity of 11 to 21 by axis.", "Only the nearest neighbours are listed, so longer bonds may be left out.", "The remaining notes are on the crystal's structure and ground state.", "r²SCAN puts Cu's and Ag's filled d levels too high, so such a compound's gap is typically 0.6 to 1.1 eV too narrow, and can close."], "caution": "The crystal's structure or ground state is in some doubt; see the notes after the results.", "structure": {"cell": {"a": 12.796, "b": 4.627, "c": 13.274, "beta": 98.65}, "sites": [["Ag", "4a", 0, 0, 0], ["Ag", "4e", 0, 0.4918, 0.25], ["Sb", "8f", 0.2451, 0.0244, 0.8722], ["S", "8f", 0.1087, 0.3075, 0.4142], ["S", "8f", 0.1439, 0.1522, 0.699]], "relaxed_in": "r²SCAN", "starting_structure": "a measured one from the Crystallography Open Database"}, "values": {"host_band_gap_eV": 2.32, "stable_charges": [1, -1], "transition_levels": [{"charges": "+1/-1", "above_valence_band_eV": 1.28, "below_conduction_band_eV": 1.04}]}, "ground_state": {"method": "r²SCAN", "program": "our DFT code", "energy_above_hull_meV_per_atom": 0, "magnetic_order": "none"}, "notes_on_the_results": {"notes": ["VASP then ran DD-RSH-CAM on three of the defect's structures and on the perfect cell, with the atoms held. Those are the states that were stable in r²SCAN or might become so, and the hybrid hasn't tested any other charge. The valence-band top is the perfect cell's highest level, moved by r²SCAN's step from its k-point to the true top, and the gap of 2.3 eV is DD-RSH-CAM's by our DFT code. These values leave out spin–orbit coupling, which narrows the ground state's gap by 0.03 eV. DD-RSH-CAM's share of exact exchange falls from 100% at short range to 12% at long range, which is the inverse of the crystal's electronic permittivity, and is half way between at 0.4 Å.", "As the Fermi level rises through the gap, the defect's charge goes from +1 to −1. (+1/−1) lies 1.28 eV above the valence-band top and 1.04 eV below the conduction-band bottom. It takes more than one electron at once (negative U), and there the charge 0 lies 0.18 eV higher.", "Counting from the valence-band top, the study from r²SCAN's energies, in HSE06's gap of 2.1 eV, has (+1/−1) at 1.13 eV. That puts (+1/−1) 0.99 eV below HSE06's conduction-band bottom.", "At a charge of +1, it has 3 S at 2.39 to 2.48 Å, where Sb had 3 S at 2.45 to 2.53 Å. At a charge of −1, it has 3 S at 2.44 to 2.67 Å and 1 Ag at 2.89 Å, where Sb had 3 S at 2.45 to 2.53 Å, and lies 1.2 Å off the site, and one S atom has moved 1.0 Å away from the defect's site.", "The remaining notes are on the crystal's structure and ground state.", "Learned potentials relaxed some other structures of this formula and put them higher, and DFT didn't calculate them, so one may still be lower."]}, "run_times": {"this_property": ["Our DFT code, r²SCAN DFPT permittivity and Born charges with their ground state (16 atoms, 40 k-points, further k-points of its own for the field's response): 42 s on 16 vCPUs (AMD EPYC).", "Our DFT code, RPA@r²SCAN dielectric matrix at one q-point with its ground state (16 atoms, 3 k-points, 1,621 empty bands, 150 eV screening cutoff): 61 s on 16 vCPUs (AMD EPYC).", "Our DFT code, DD-RSH-CAM single point (16 atoms, 30 k-points): 2.2 min on 16 vCPUs (AMD EPYC).", "Our DFT code, DD-RSH-CAM's screened stand-in single point with band energies (16 atoms, 30 k-points, bands at 4 k-points): 3.2 min on 16 vCPUs (AMD EPYC).", "Our DFT code, r²SCAN single point (16 atoms, 30 k-points): 12 s on 4 vCPUs (AMD EPYC).", "Our DFT code, HSE06 single point with band energies (16 atoms, 30 k-points, bands at 4 k-points): 2.3 min on 16 vCPUs (AMD EPYC).", "Our DFT code, r²SCAN single point with band energies (16 atoms, 60 k-points, bands at 4 k-points): 20 s on 4 vCPUs (AMD EPYC).", "Our DFT code, r²SCAN DFPT Γ-point phonons, permittivity and Born charges with their ground state (16 atoms, 40 k-points, further k-points of its own for the field's response): 3.3 min on 16 vCPUs (AMD EPYC).", "pydefect, finite-size charge corrections, 11 runs: 2 to 3 s each on 4 vCPUs, summing to 27 s.", "Its runs, timed or not, include those on the perfect crystal, and the semilocal search for the defect's structures."]}}